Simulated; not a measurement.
{"formula": "GaAlSb2", "space_group": "R3m", "property": "point defect", "of": {"defect": "interstitial Sb"}, "method": {"name": "r²SCAN+rVV10 supercell at one k-point, searched from several starting structures in PBEsol, corrected for its size, and set against HSE06's band edges", "program": "VASP 6.6.1, with our DFT code for the band edges and the permittivity, and pydefect 0.10.1 for the correction", "known_error": "This sort of defect wasn't checked systematically, but donors' levels deeper than 0.1 eV were 0.4 eV from measured ones on average, and anion vacancies' 0.6 eV; formation energies were 0.5 eV off for Schottky and Frenkel pairs, nearly all in halides, and a like calculation of neutral oxygen vacancies was 0.8 eV off."}, "notes": ["Charges from +1 to −3 were calculated, in a supercell of 48 atoms whose images lie 11.5 Å apart. There, at one mean-value k-point, away from Γ, VASP relaxed 17 defect structures with PBEsol, and then, with r²SCAN+rVV10, the best at each charge that the defect held. A relaxation stops, often at its first step in the second functional, once it is predicted to gain under 4 meV more in the first or 8 meV in the second, and that gain is counted. One that runs out of steps may have up to 50 meV left. The size correction (after Kumagai and Oba) uses a static permittivity of 13.6 to 13.8 by axis.", "The remaining notes are on the crystal's structure and ground state.", "Without spin–orbit coupling, a narrow gap in r²SCAN+rVV10 of a compound of Sb, Te, Hg or Tl can be too wide as well as too narrow.", "With spin–orbit coupling a gap in r²SCAN+rVV10 is usually too narrow, so it needn't be nearer the real one than the gap without."], "caution": "Some of these results are doubtful; see the notes after them.", "structure": {"cell": {"a": 4.338, "c": 21.234}, "sites": [["Ga", "3a", 0, 0, 0], ["Al", "3a", 0, 0, 0.4997], ["Sb", "3a", 0, 0, 0.1246], ["Sb", "3a", 0, 0, 0.6253]], "relaxed_in": "r²SCAN+rVV10", "starting_structure": "a calculated one from the Materials Project"}, "values": {"host_band_gap_eV": 1.05, "stable_charges": [1, 0, -1], "transition_levels": [{"charges": "+1/0", "above_valence_band_eV": 0.55, "below_conduction_band_eV": 0.5}, {"charges": "0/-1", "above_valence_band_eV": 0.59, "below_conduction_band_eV": 0.46}], "formation_energy_with_fermi_level_at_valence_band_top_eV": {"+1": 2.97, "0": 3.51, "-1": 4.11, "-2": 5.88, "-3": 6.8}, "formation_energy_with_fermi_level_in_mid_gap_eV": 3.49, "growth_for_these_energies": {"favours_the_defect": "most", "chemical_potentials_from_elements_at_0_K_eV": {"Sb": 0.0}, "in_equilibrium_with": ["elemental Sb"]}, "opposite_growth": {"chemical_potentials_from_elements_at_0_K_eV": {"Sb": -0.41}, "in_equilibrium_with": ["elemental Ga", "solid AlSb from the Materials Project"], "adds_to_formation_energy_eV": 0.41}, "unpaired_electrons": {"+1": 0, "0": 1, "-1": 0}, "capture_of_a_carrier": {"charge_before": 0, "captures": "hole", "zero_phonon_line_eV": 0.55, "relaxation_energy_eV": 0.56, "mean_phonon_energy_meV": null, "huang_rhys_factor": null, "classical_barrier_to_nonradiative_capture_eV": null, "emission_peak_if_radiative_eV": null, "emission_width_at_300_K_eV": null}}, "ground_state": {"method": "r²SCAN+rVV10", "program": "our DFT code", "energy_above_hull_meV_per_atom": 3, "magnetic_order": "none"}, "notes_on_the_results": {"notes": ["Aligned by the mean electrostatic potential, HSE06's valence-band top lies 0.17 eV below r²SCAN+rVV10's, and its conduction-band bottom 0.19 eV above r²SCAN+rVV10's, whose gap is 0.68 eV with the supercell's settings. These values leave out spin–orbit coupling, which narrows the ground state's gap by 0.21 eV. Unless it is said below, a deep level stays put while those edges move, so its depth changes by that edge's shift.", "At a charge of −1, it has 3 Al at 2.53 to 2.80 Å and 1 Sb at 2.80 Å, and one Sb atom has moved 1.5 Å away from it. At a charge of 0, with one unpaired electron and 54% of the atoms' spin on two Sb, it has 3 Al at 2.57 to 2.86 Å and 1 Sb at 2.75 Å, and one Sb atom has moved 1.4 Å away from it. At a charge of +1, it has 1 Ga at 2.51 Å and 2 Sb at 2.76 to 2.84 Å, and one Ga atom has moved 1.1 Å away from it.", "At a charge of −3 it or the atoms near it can rearrange, but the best such structure that was found misses being stable by 0.60 eV where it comes nearest: it has 2 Ga at 2.59 to 2.79 Å, 1 Al at 2.81 Å and 2 Sb at 2.88 to 3.16 Å, and one Sb atom has moved 1.5 Å away from it.", "These energies put the crystal 3 meV per atom above its competing phases of other formulas, which is within the functional's error, so it is taken as level with them, which narrows the chemical potentials' range or fixes them.", "At a charge of 0 the defect can capture a hole from the valence-band top, which frees 0.55 eV. The atoms then rearrange, by 64.2 amu^½ Å in mass-weighted distance, and give 0.56 eV to phonons, which is more than that, so it gives off no light. Of that relaxation, 0.04 eV is the correction for the cell's size, mostly for the ions' polarisation beyond it. The motion and its forces are only those within the cell. An atom moves by 1.5 Å or more, so that distance is too long if a like site lies nearer. By the forces that set off that motion, the phonons' mean energy is 8 meV, and so the Huang–Rhys factor is 69. The two states' parabolas cross 0.00 eV up, which is the classical barrier to capture without light. Any error in HSE06's gap passes into these energies. One pair of parabolas doesn't describe so long a move, so the phonons' energy, the Huang–Rhys factor and the barrier can't be trusted. In our tests in GaN, this method's emission peaks were 0.15 to 0.9 eV too low.", "At a charge of −3 at least one starting structure didn't settle, or rearranged the whole cell, and is left out. Not every starting structure settled in the search for a distortion that traps an electron at a charge of +1, so a lower state at a charge of 0 may have been missed.", "At a charge of −2, where it isn't stable, the last carriers may be the band's own, which only so small a cell holds near the defect. The charge 0 is stable by only 0.02 eV, which is within this method's error, so it may not be stable at all. Each charge's spin was chosen in PBEsol, at a k-point that splits degenerate levels, so a higher one may be the true one. Only its likeliest places were calculated, so a lower one may have been missed. Only the nearest neighbours are listed, so longer bonds may be left out."]}, "run_times": {"this_property": ["Our DFT code, r²SCAN single point, 2 runs (4 atoms): 5 s (108 k-points) and 8 s (392 k-points) on 4 vCPUs (AMD EPYC).", "Our DFT code, r²SCAN single point with band energies, 4 runs (4 atoms, 196 k-points): from 6 s (bands at 4 k-points) to 12 s (bands at 98 k-points) on 4 vCPUs, summing to 32 s.", "Our DFT code, HSE06 single point with band energies (4 atoms, 108 k-points, bands at 1 k-point): 20 s on 16 vCPUs (AMD EPYC).", "Our DFT code, r²SCAN DFPT Γ-point phonons, permittivity and Born charges with their ground state (4 atoms, 392 k-points, further k-points of its own for the field's response): 2.6 min on 4 vCPUs (Intel Xeon 6975P-C).", "pydefect, finite-size charge corrections, 21 runs: 2 to 3 s each on 4 vCPUs, summing to 43 s.", "Its runs, timed or not, include those on the perfect crystal, and any on an element, but not those behind its hull of competing phases."]}}